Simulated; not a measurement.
{"formula": "RbCo2Se2", "space_group": "I4/mmm", "property": "band gap and magnetic moments under pressure", "method": {"name": "r²SCAN, from cells of slightly less and more volume with the shape and atoms relaxed, at 0 K", "program": "dft", "known_error": "In our tests of r²SCAN on nine mostly stiff crystals without moments, the gap's dE/d ln V was on average 1.0 eV from the measured one and its dE/dP 7 meV per GPa, though a soft crystal's error per GPa can be many times that, and those tests say nothing of a magnet's slopes."}, "notes": ["The remaining notes are on the crystal's structure and ground state.", "r²SCAN's large moments can open a gap in a chalcogenide or pnictide of Fe, Co or Ni that is really a metal, as FeSe is, though a real gap may also be over twice as wide.", "r²SCAN can choose the wrong magnetic order, or give one to a crystal that really has none.", "r²SCAN puts the magnetic metals Cr, Fe and Co too low in energy beside many of their compounds, so this crystal's energy above the hull may be too high."], "caution": "Some of these results are doubtful; see the notes after them.", "structure": {"cell": {"a": 3.851, "c": 14.806}, "sites": [["Rb", "2a", 0, 0, 0], ["Co", "4d", 0, 0.5, 0.25], ["Se", "4e", 0, 0, 0.3517]], "relaxed_in": "r²SCAN", "starting_structure": "a calculated one from the Materials Project"}, "values": {"gap_slope_with_pressure_meV_per_GPa": -12.3, "gap_slope_with_log_volume_eV": 0.49, "least_direct_gap_slope_with_log_volume_eV": 0.34, "log_moment_slope_with_log_volume": 0.25, "hydrostatic_bulk_modulus_GPa": 39.9}, "ground_state": {"method": "r²SCAN", "program": "dft", "energy_above_hull_meV_per_atom": 55, "band_gap_eV": 0.29, "magnetic_order": "antiferromagnetic"}, "notes_on_the_results": {"notes": ["With 1% less and more volume (steps of 0.01 in ln V), and the shape and atoms relaxed, in the same magnetic order, the pressure changes by +0.41 and −0.39 GPa, which is a bulk modulus of 39.9 GPa. Each 1% of volume changes a by 0.27% and c by 0.47%.", "The r²SCAN gap changes by −5 meV when squeezed and by +5 meV when stretched, so dE/d ln V is 0.49 eV and dE/dP is −12.3 meV per GPa.", "The least direct gap changes by −4 meV when squeezed and by +3 meV when stretched, so its dE/d ln V is 0.34 eV and its dE/dP is −8.5 meV per GPa.", "The integral of the spin density's size, which is 0.94 μB per atom, changes by −0.26% when squeezed and by +0.25% when stretched, so d ln m/d ln V is 0.25.", "A slope of under 1 eV in the volume is within the method's error, so even its sign is unsure.", "The remaining notes are on the crystal's structure and ground state.", "In its magnetic order, a distortion strains the crystal by up to 0.4% and shifts atoms by up to 0.09 Å, which is averaged out in the structure that is given."]}, "run_times": {"this_property": ["r²SCAN relaxation in a fixed cell, 6 runs (20 atoms, 96 k-points, spin-polarised): from 21 s (1 step) to 57 s (4 steps) on 16 vCPUs (AMD EPYC), summing to 3.6 min.", "r²SCAN single point with band energies, 3 runs (20 atoms, 96 k-points, spin-polarised): from 48 s to 51 s (both of those: bands at 80 k-points) on 16 vCPUs (AMD EPYC), summing to 2.5 min.", "Together these used 98 vCPU-minutes."]}}